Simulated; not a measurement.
{"formula": "Y2Zn6Al", "space_group": "C2/m", "property": "optical response and colour of a metal", "method": {"name": "r²SCAN", "program": "dft", "known_error": "In our tests on 21 metals, its reflectance near 633 nm missed the measured one by 4 percentage points in the median, but by 19 to 28 in copper, TiN and AuAl₂, and in an earlier test by 38 in VN."}, "notes": ["The spectrum is that of independent particles, without local fields or spin–orbit coupling. The free electrons' damping isn't calculated, but taken as 0.1 eV. The transitions between bands are smeared by 0.1 eV, and their lifetimes, which would smooth peaks and dips, are left out.", "A reflectance is a flat surface's at normal incidence, and the colour is that of its mirror reflection in daylight. They and ε are means over polarisations. The film is free-standing and has that mean ε, and the sunlight is AM1.5G. The sphere is far smaller than the wavelength, and a value for a range is a mean over photon energy.", "The lowest plasmon is taken as the first energy at which ε₁ rises through zero with an ε₂ under 2, or under 5 if that zero is sharp. The strongest peak of energy loss can lie far higher. Over 8 eV ε₁ often grazes zero, so the plasmon can be many eV wide, and another zero could have counted. Its energy hasn't been tested against measurement."], "structure": {"cell": {"a": 9.381, "b": 5.846, "c": 5.857, "beta": 85.54}, "sites": [["Y", "4i", 0.3379, 0, 0.8592], ["Zn", "4i", 0.1638, 0, 0.3263], ["Zn", "8j", 0.101, 0.2718, 0.6495], ["Al", "2a", 0, 0, 0]], "relaxed_in": "r²SCAN", "starting_structure": "a calculated one from the Alexandria database"}, "values": {"unscreened_plasma_energy_of_free_electrons_eV": 4.9, "least_unscreened_plasma_energy_over_polarisations_eV": 4.44, "polarisation_of_plasmon_and_onset": "in the direction in which the crystal conducts best", "lowest_plasmon_eV": 13.4, "interband_onset_eV": null, "reflectance_percent": {"450 nm": 54, "550 nm": 56, "633 nm": 57, "650 nm": 57}, "permittivity_at_633_nm": {"ε1": -4.5, "ε2": 19}, "interband_ε2": {"0.5 eV": 66, "0.75 eV": 61, "1 eV": 45, "1.25 eV": 32, "1.5 eV": 23, "2 eV": 19, "3 eV": 15, "5 eV": 6.3}, "plasmonic_quality_−ε1/ε2_at_633_nm": 0.24, "colour_CIELAB": {"L*": 80, "a*": 0, "b*": 2, "C*": 2}, "sunlight_absorbed_by_an_opaque_piece_percent": 35, "daylight_through_a_10_nm_film_percent": 24, "width_of_hyperbolic_range_eV": 0.0, "absorption_of_a_small_sphere_in_water_um2_per_um3": {"400 to 700 nm": 15, "700 to 1350 nm": 4.8}, "mean_interband_ε2_from_800_to_2500_nm": 44}, "ground_state": {"method": "r²SCAN", "program": "dft", "energy_above_hull_meV_per_atom": 46, "magnetic_order": "none"}, "notes_on_the_results": {"notes": ["The free electrons' plasma energy is 4.90 eV (5.2 along b, 5.0 at 35° from c and 4.4 at 39° from a). The plasmon is given for light polarised in the direction in which the crystal conducts best. That polarisation's ε₁ first rises through zero at 2.31 eV, but with an ε₂ of 16 that is too damped to count as a plasmon. The lowest zero that is sharp, or has little loss, is the plasmon at 13.40 eV.", "For light polarised in the direction in which the crystal conducts best, the ε₂ of the transitions between bands is already over 1 at 0.3 eV, the lowest energy that is looked at, so no onset is given. A clear window, in which it stays under 1 just above the plasmon, is looked for only where the plasmon lies under 5 eV.", "At 633 nm, by axis, ε is −11 + 25i nearly perpendicular to the bc plane, −2.1 + 14i along b and −0.71 + 17i at 7° from c. Depending on the polarisation, the reflectance runs from 51 to 66%, a contrast of 14 points by the unrounded values.", "The absorption of a small sphere of it in water has no strong, clear peak between 0.5 and 5 eV, but rises to 80 μm² per μm³ by 5 eV. The sphere's plasmon needs ε₁ near −3.5 and a small ε₂.", "From 2.32 eV to 2.63 eV, ε₁ is negative for one polarisation and positive for another, and that is the widest of several such stretches. But to count as hyperbolic it has to be larger in size than ε₂ in both, and no such range is 0.05 eV wide. Within that stretch it comes nearest at 2.52 eV, where ε is −8.7 + 18i at 31° from a and 1.3 + 17i along b."]}, "run_times": {"this_property": ["r²SCAN single point with independent-particle optics (9 atoms, 384 k-points, 108 bands, k·p interpolation between the k-points): 2.0 min on 4 vCPUs (AMD EPYC)."]}}